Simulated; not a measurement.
{"formula": "LiEuCo4P4", "space_group": "P4/mmm", "property": "optical response and colour of a metal", "method": {"name": "r²SCAN", "program": "dft", "known_error": "In our tests on 21 metals, its reflectance near 633 nm missed the measured one by 4 percentage points in the median, but by 19 to 28 in copper, TiN and AuAl₂, and in an earlier test by 38 in VN."}, "notes": ["The spectrum is that of independent particles, without local fields or spin–orbit coupling. The free electrons' damping isn't calculated, but taken as 0.1 eV. The transitions between bands are smeared by 0.1 eV, and their lifetimes, which would smooth peaks and dips, are left out.", "A reflectance is a flat surface's at normal incidence, and the colour is that of its mirror reflection in daylight. They and ε are means over polarisations. The film is free-standing and has that mean ε, and the sunlight is AM1.5G. The sphere is far smaller than the wavelength, and a value for a range is a mean over photon energy.", "These are the figures of the magnetic order that is given, and can change much with that order. The plasma energy and colour can be far off if the moments are false. r²SCAN misplaces the f levels of Eu, so the transitions from or to them are unreliable.", "The lowest plasmon is taken as the first energy at which ε₁ rises through zero with an ε₂ under 2, or under 5 if that zero is sharp. The strongest peak of energy loss can lie far higher. Over 8 eV ε₁ often grazes zero, so the plasmon can be many eV wide, and another zero could have counted. Its energy hasn't been tested against measurement.", "The remaining notes are on the crystal's structure and ground state.", "r²SCAN puts Eu's filled 4f levels too high, which narrows the gap of a compound of divalent Eu or closes it, and its volume can be 5% too small. r²SCAN puts the magnetic metals Cr, Fe and Co too low in energy beside many of their compounds, so one that has been made can seem unstable, most of all where that element is among its competing phases.", "r²SCAN can give a metal moments that are too large, or that the real one lacks, and can choose the wrong order."], "values": {"unscreened_plasma_energy_of_free_electrons_eV": 3.63, "least_unscreened_plasma_energy_over_polarisations_eV": 3.16, "polarisation_of_plasmon_and_onset": "across c", "lowest_plasmon_eV": 18.39, "interband_onset_eV": null, "reflectance_percent": {"450 nm": 42, "550 nm": 49, "633 nm": 52, "650 nm": 52}, "permittivity_at_633_nm": {"ε1": -0.97, "ε2": 15}, "interband_ε2": {"0.5 eV": 46, "0.75 eV": 31, "1 eV": 30, "1.25 eV": 24, "1.5 eV": 19, "2 eV": 15, "3 eV": 8.8, "5 eV": 8.2}, "plasmonic_quality_−ε1/ε2_at_633_nm": 0.06, "colour_CIELAB": {"L*": 75, "a*": 1, "b*": 8, "C*": 8}, "sunlight_absorbed_by_an_opaque_piece_percent": 46, "daylight_through_a_10_nm_film_percent": 33, "width_of_hyperbolic_range_eV": 0.0, "absorption_of_a_small_sphere_in_water_um2_per_um3": {"400 to 700 nm": 22, "700 to 1350 nm": 6.5}, "mean_interband_ε2_from_800_to_2500_nm": 29}, "structure": {"cell": {"a": 3.699, "c": 10.13}, "sites": [["Li", "1a", 0, 0, 0], ["Eu", "1d", 0.5, 0.5, 0.5], ["Co", "4i", 0, 0.5, 0.2239], ["P", "2g", 0, 0, 0.3399], ["P", "2h", 0.5, 0.5, 0.1107]], "relaxed_in": "r²SCAN", "starting_structure": "a guess, made by putting other elements into another crystal's structure, and relaxing or resizing it with learned potentials"}, "ground_state": {"method": "r²SCAN", "program": "dft", "energy_above_hull_meV_per_atom": 8, "magnetic_order": "ferromagnetic"}, "notes_on_the_results": {"notes": ["The free electrons' plasma energy is 3.63 eV (3.8 across c and 3.2 along c). The plasmon is given for light polarised across c, where the crystal conducts best. That polarisation's ε₁ first rises through zero at 1.53 eV, but with an ε₂ of 19 that is too damped to count as a plasmon. The lowest zero that is sharp, or has little loss, is the plasmon at 18.39 eV.", "Up to 8 eV, the mean ε₂ of the transitions between bands has a local peak of 9.0 at 4.8 eV. For light polarised across c, the ε₂ of the transitions between bands is already over 1 at 0.3 eV, the lowest energy that is looked at, so no onset is given. A clear window, in which it stays under 1 just above the plasmon, is looked for only where the plasmon lies under 5 eV.", "At 633 nm, by axis, ε is 0.82 + 17i across c and −4.6 + 11i along c. Depending on the polarisation, it reflects 50% across c and 54% along c, a contrast of 4 points.", "The absorption of a small sphere of it in water has no strong, clear peak between 0.5 and 5 eV, but rises to 56 μm² per μm³ by 5 eV. The sphere's plasmon needs ε₁ near −3.5 and a small ε₂.", "From 2.77 eV to 3.83 eV, ε₁ is negative for one polarisation and positive for another, and that is the widest of several such stretches. But to count as hyperbolic it has to be larger in size than ε₂ in both, and no such range is 0.05 eV wide. Within that stretch it comes nearest at 2.96 eV, where ε is −1.2 + 11i across c and 1.9 + 5.2i along c."]}, "run_times": {"this_property": ["r²SCAN single point with independent-particle optics (10 atoms, 1,024 k-points, 137 bands, k·p interpolation between the k-points, spin-polarised): 1.9 min on 16 vCPUs (Intel Xeon)."]}}